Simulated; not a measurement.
{"formula": "Ta4AlC3", "space_group": "P6_3/mmc", "property": "a first look at the phonon spectrum and its stability", "method": {"name": "harmonic phonons in a learned potential, starting from the crystal as relaxed in r²SCAN", "program": "the learned potential PET-OMAD", "settings": {"potential": "PET-OMAD"}, "run_in": "PET-OMAD", "by_quantity": ["standard entropy: PET-OMAD, harmonic, on a structure that the potential relaxed and DFT didn't, at 298 K", "heat capacity: PET-OMAD, harmonic, at constant volume, on a structure that the potential relaxed and DFT didn't, at 298 K", "highest phonon at Γ without LO–TO splitting: PET-OMAD, harmonic, on a structure that the potential relaxed and DFT didn't"], "in_general": "The potential, and not DFT, relaxes the crystal. Force constants come from moving each atom in a supercell. A potential has no electric fields or spins, so the LO–TO splitting is missing. In PET-MAD, 14 of 217 non-magnetic crystals known at room temperature have imaginary modes, and nine in ten of the stable ones' entropies lie within 8% of measured ones (CRC Handbook; Robie and Hemingway, 1995). The potential gives the forces, and no DFT is run. Our own scripts relax the crystal, and find the force constants and frequencies at the calculated wavevectors. phonopy interpolates, and the scripts sum over its modes.", "caveats": ["Two forms have this group. This is β, with some Ta in trigonal prisms of C, and α is calculated apart."]}, "notes": ["Dispersion: every mode's frequency in cm⁻¹ along three lines from Γ, in the reciprocal axes of the conventional cell, up to the wave that doubles the primitive cell. A point with * is interpolated."], "structure": {"cell": {"a": 3.089, "c": 24.614}, "sites": [["Ta", "4f", "1/3", "2/3", 0.0547], ["Ta", "4f", "1/3", "2/3", 0.6593], ["Al", "2c", "1/3", "2/3", 0.25], ["C", "2a", 0, 0, 0], ["C", "4e", 0, 0, 0.1104]], "relaxed_in": "r²SCAN", "starting_structure": "a calculated one from the Materials Project"}, "values": {"has_no_imaginary_phonon_by_a_learned_potential": true, "lowest_optical_phonon_at_Γ_(negative_if_imaginary)_by_a_learned_potential_in_cm⁻¹": 39, "highest_phonon_at_Γ_without_the_LO_shift_by_a_learned_potential_in_cm⁻¹": 717, "lowest_phonon_among_the_waves_that_double_the_cell_(negative_if_imaginary)_by_a_learned_potential_in_cm⁻¹": 22, "most_imaginary_phonon_(negative_or_0_if_there_is_none)_by_a_learned_potential_in_cm⁻¹": 0, "top_of_the_phonon_spectrum_by_a_learned_potential_in_cm⁻¹": 717, "mean_phonon_frequency_by_a_learned_potential_in_cm⁻¹": 338, "ratio_of_the_lowest_phonon_gap's_upper_edge_to_its_lower_(1_if_there_is_no_gap)_by_a_learned_potential": 1.31, "zero-point_energy_by_a_learned_potential_in_meV_per_atom": 62.9, "vibrational_entropy_at_298_K_by_a_learned_potential_in_J/(K·mol_of_atoms)": 22.6, "harmonic_heat_capacity_at_298_K_by_a_learned_potential_in_J/(K·mol_of_atoms)": 19.3}, "notes_on_the_results": {"notes": ["Harmonic phonons in the learned potential PET-OMAD, which learned PBEsol, from moving each atom in a supercell at least 10 Å across. The potential itself relaxed the crystal, to 12.54 Å³ per atom, and every value here is for that structure, which DFT didn't relax.", "Stability: no mode is imaginary at the wavevectors that were calculated, and the interpolation finds none between them, though it can miss a weak instability to a uniform strain.", "At Γ the optical modes are at 39 (×2), 47 (×2), 61, 70 (×2), 88, 92 (×2), 100 (×2), 118 (×2), 119 (×2), 124, 150, 167, 190 (×2), 190 (×2), 195, 199, 335, 336, 554, 555, 567 (×2), 567 (×2), 624 (×2), 626 (×2), 628 (×2), 630 (×2), 645, 647, 716 and 717 cm⁻¹. No mode elsewhere is higher.", "On the zone's boundary, where a wave doubles the cell, the lowest mode at each point is 22 cm⁻¹ at A, 111 cm⁻¹ at M and 112 cm⁻¹ at L. The softest has 92% of its kinetic energy on Ta, and moves the atoms mostly perpendicular to c.", "Branches, with each element's share of their kinetic energy: 28 from 0 to 256 cm⁻¹ (84% Ta, 14% Al); 2 from 335 to 352 cm⁻¹ (97% Al); 6 from 554 to 610 cm⁻¹ (98% C); 10 from 624 to 669 cm⁻¹ (98% C); 2 from 678 to 717 cm⁻¹ (99% C). The widest gap between them spans 202 cm⁻¹. The lowest gap runs from 256 to 335 cm⁻¹, and the frequency of its upper edge is 1.31 times that of its lower edge.", "The mean frequency is 338 cm⁻¹. By element it is 148 for Ta, 254 for Al and 620 for C. At 298 K the root-mean-square displacement along one axis, averaged over all directions, is 0.052 Å for Ta, 0.079 Å for Al and 0.060 Å for C.", "The zero-point energy is 62.9 meV per atom, and the vibrational free energy, with it, is 29 meV per atom at 298 K, −67 at 600 K and −250 at 1000 K. At 298 K the entropy is 22.6 and the heat capacity at constant volume 19.3 J/(K·mol of atoms), which is 77% of 3R. These leave out anharmonicity, thermal expansion and any part of the electrons or spins.", "Along (ζ, 0, 0), ζ = 0: 0 (×3), 39 (×2), 47 (×2), 61, 70 (×2), 88, 92 (×2), 100 (×2), 118 (×2), 119 (×2), 124, 150, 167, 190 (×2), 190 (×2), 195, 199, 335, 336, 554, 555, 567 (×2), 567 (×2), 624 (×2), 626 (×2), 628 (×2), 630 (×2), 645, 647, 716, 717; ζ = 1/4*: 86, 90, 93, 95, 100, 101, 101, 106, 114, 119, 121, 123, 129, 132, 134, 136, 141, 143, 159, 165, 166, 172, 181, 183, 196 (×2), 234, 234, 338, 338, 557, 559, 577 (×2), 587, 587, 632, 633, 634, 634, 642, 644, 645, 645, 650, 651, 699, 700; ζ = 1/2: 111, 113, 128, 130, 132, 133, 135, 135, 136, 139, 146 (×2), 147, 147, 152, 152, 168, 169, 176, 181, 189, 192, 195, 195, 203, 203, 256, 256, 349 (×2), 560, 561, 586 (×2), 610, 610, 625, 627, 637, 638, 639, 640, 661, 662, 665, 667, 690, 690.", "Along (ζ, ζ, 0), ζ = 0: as above; ζ = 1/3: 107 (×2), 134 (×2), 136 (×2), 139 (×2), 150 (×2), 155 (×2), 158, 162, 166, 171 (×2), 172, 172 (×2), 183, 186, 202, 203, 231 (×2), 241, 241, 352 (×2), 568, 569, 595 (×2), 595 (×2), 631, 634, 654 (×2), 656 (×2), 664 (×2), 665 (×2), 678, 679; ζ = 1/2: 111, 113, 128, 130, 132, 133, 135, 135, 136, 139, 146 (×2), 147, 147, 152, 152, 168, 169, 176, 181, 189, 192, 195, 195, 203, 203, 256, 256, 349 (×2), 560, 561, 586 (×2), 610, 610, 625, 627, 637, 638, 639, 640, 661, 662, 665, 667, 690, 690.", "Along (0, 0, ζ), ζ = 0: as above; ζ = 1/4*: 11 (×2), 18, 32 (×2), 53, 53 (×2), 68 (×2), 93 (×2), 95, 99 (×2), 118 (×2), 119 (×3), 153, 165, 190 (×4), 196, 198, 335, 336, 554, 554, 567 (×2), 567 (×2), 624 (×2), 626 (×2), 628 (×2), 630 (×2), 645, 646, 716, 716; ζ = 1/2: 22 (×4), 36 (×2), 61 (×4), 96 (×4), 108 (×2), 118 (×4), 160 (×2), 190 (×4), 197 (×2), 336 (×2), 554 (×2), 567 (×4), 625 (×4), 629 (×4), 646 (×2), 716 (×2)."]}, "run_times": {"this_calculation": ["The learned potential PET-OMAD, relaxation, and finite-displacement phonons in a supercell (384 atoms, 96 displacements): 2.9 min on 4 vCPUs (AMD EPYC).", "phonopy, phonon spectrum and thermal properties from given force constants (16 atoms): 3 s on 4 vCPUs (AMD EPYC).", "phonopy, phonon dispersion from given force constants (16 atoms): 4 s on 4 vCPUs (AMD EPYC).", "Together these used 12 vCPU-minutes."]}}